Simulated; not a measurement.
{"formula": "Ca2SnGeN4", "space_group": "Pmn2_1", "property": "large polarons", "method": {"name": "r²SCAN, by Fröhlich's model and Feynman's solution of it, from the band masses, the Born charges and the vibrations at Γ", "program": "dft", "known_error": "In our tests on six simple semiconductors and halides, the electrons' coupling lay within 20% of the value that follows from measurements in five (listed by Devreese, arXiv:cond-mat/0004497) and was half of it in CuCl (whose measured phonon we took from memory), and holes, edges of d or f bands and compounds of Pb, Bi or Po weren't tested."}, "notes": ["Spin–orbit coupling is left out. Where an edge is made of the levels of Sn, other than s levels, it can change that carrier's mass severalfold, and the other values change with the mass.", "Masses are in electron masses, at the polar phonons' energy from each band edge, and α is the Fröhlich coupling. The model leaves out short-range forces, which can trap a carrier whatever its α.", "Here k is in the reciprocal vectors of the cell that is given.", "The remaining notes are on the crystal's structure and ground state.", "The gap in r²SCAN is typically 20 to 30% too narrow, by our tests."], "caution": "Some of these results are doubtful; see the notes after them.", "structure": {"cell": {"a": 6.753, "b": 6.608, "c": 5.441}, "sites": [["Ca", "4b", 0.2484, 0.1703, 0], ["Sn", "2a", 0, 0.3564, 0.4799], ["Ge", "2a", 0, 0.6546, 0.9745], ["N", "2a", 0, 0.3951, 0.1025], ["N", "2a", 0, 0.6341, 0.6358], ["N", "4b", 0.234, 0.8088, 0.053]], "relaxed_in": "r²SCAN", "starting_structure": "a calculated one from the Alexandria database"}, "values": {"electron_frohlich_coupling": 0.596, "electron_polaron_binding_meV": 43, "electron_polaron_mass_m_e": 0.25, "hole_frohlich_coupling": null, "hole_polaron_binding_meV": null, "hole_polaron_mass_m_e": null, "mean_longitudinal_polar_phonon_meV": 71}, "ground_state": {"method": "r²SCAN", "program": "dft", "energy_above_hull_meV_per_atom": 96, "magnetic_order": "none"}, "notes_on_the_results": {"notes": ["ε∞ is 5.54 and ε₀ is 11.0, and 1/ε∞ − 1/ε₀, as a mean over directions, is 0.0891. The longitudinal polar modes that screen most lie between 45 and 97 meV.", "Electrons, at Γ: the conductivity mass is 0.23, and α uses ⟨√m⟩² = 0.23. Summed over the polar modes, α is 0.60, and with a mean phonon of 71 meV the length √(ħ/2mω) is 15.4 Å. The polaron is bound by 42.8 meV, and its mass is 0.25.", "Holes, at a point near k = (0, 0.3, 0): the conductivity mass is 4.1, and α uses ⟨√m⟩² = 4.5. Summed over the polar modes, α is 2.67, and with a mean phonon of 71 meV the length √(ħ/2mω) is 3.5 Å. The polaron is bound by 197 meV, and its mass is 8.2. With the band's anisotropy, the coupling adds to the polaron's mass, to first order, as α = 3.44 would in a round band. By direction and band, the masses run from about 2.0 to 17 or more, so one mass stands for them only roughly. So heavy a carrier, with so short a length, may really be a small polaron, which this model doesn't describe. The band is no ellipsoid, and by a rough estimate its warping could change the polaron's mass by over a fifth. None of these numbers for the holes counts as a value, since in some directions their band turns back short of the energy at which its mass is fitted, so that the fitted masses jump from one direction to the next.", "Each band within 0.12 eV of an edge is calculated out to 0.4 Å⁻¹ from it, and interpolated smoothly between the calculated directions. The conductivity mass is from the carriers' mean squared speed in those bands, by Boltzmann's weights. Their kT is set to two fifths of the phonons' energy, so that a parabolic band's current would be carried at that energy.", "For the coupling and the range of masses, a band is taken as a parabola in each direction, which understates α and the polaron's mass where it flattens further out. Where it doesn't reach the phonons' energy, the parabola is fitted where it comes nearest to that, and is rough. In the coupling, a split-off band counts by its Boltzmann factor at 300 K, or is left out if it's over 0.04 eV away and flat in some direction. A polaron's mass is the conductivity mass times the factor that Feynman's whole solution gives for the ellipsoid that best fits its band.", "In this method a strain lowers the structure's energy, so it is mechanically unstable, and these values are for it undistorted.", "With so narrow a calculated gap, ε∞ and a light band's mass can be far off, and the polarons' values with them."]}, "run_times": {"this_property": ["r²SCAN DFPT Γ-point phonons, permittivity and Born charges with their ground state (16 atoms, 96 k-points, further k-points of its own for the field's response): 2.0 min on 16 vCPUs (Intel Xeon).", "r²SCAN single point with band energies, 2 runs (16 atoms, 48 k-points): 15 s (bands at 56 k-points) and 22 s (bands at 98 k-points) on 16 vCPUs (Intel Xeon).", "Together these used 42 vCPU-minutes."]}}